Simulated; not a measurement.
{"material": "amorphous SiO₂/largely crystalline HfO₂ with an oxide layer of 75% Ba and 25% La", "family": "dipole layers between amorphous silica and largely crystalline hafnia", "design": {"dopant": "Ba", "codopant": "La", "share": 25}, "added_cations_1e14_per_cm2": {"Ba": 5.44, "La": 1.81}, "method": "Learned potentials made this structure. NEP89 quenched the two films, and PET-MAD relaxed them, and then, with every mass set to 25 u, melted the middle of the stack at 5000 K, held it at 3200 K for 4.5 ps, cooled it to 1400 K in 9 ps and then to 100 K, and relaxed it. r²SCAN at 500 eV (PAW, Γ point, dipole correction) then relaxed it for up to 12 steps, towards 0.12 eV/Å. Atoms tagged 0 stayed where the potentials put them, and those tagged 2 moved as one body. The undoped stacks' and crystalline oxides' values were calculated beforehand in the DFT code, with the same PAW files. A threshold shift is the vacuum step of a blank, which is the same stack with a layer of HfO₂, less this stack's.", "check_against_measurements": "This method missed its check: for six elements, differences between mean shifts were 0.32 V off, where 0.25 was allowed and predicting no change gives 0.44. That supports a large change's direction, and not its size. The other quantities are unchecked. No measured shift was compared for Ba.", "limits": "There is no silicon channel, gate metal or fixed charge, and the layer was put at the interface by hand. The potentials have no explicit long-range electrostatics. PET-MAD's energies favour large dipoles more than r²SCAN's do, so it probably exaggerates differences between layers. The slab's free faces can set its gap. The melt's height is fixed by an assumed volume for each oxide, which the added thickness mostly repeats.", "note": "This is one small glass. Its step scatters from glass to glass by 0.6 to 1.2 V, depending on the layer, so only the mean of many is a prediction. A state's shares are as the DFT code divides it among the atoms, and another division would give other shares.", "zero_of_the_shifts": "The blank only adds HfO₂ to HfO₂, which should shift nothing, yet its vacuum step lies 0.26 ± 0.05 V from that of the stack with no layer, for an unknown cause. So the zero of these shifts is unsure by about that much, and those from the blank were mostly more negative than the measured ones.", "threshold_shift_of_all_cells_V": {"mean": -1.266, "standard_error": 0.076, "cells": 128, "mean_from_the_stack_with_no_layer": -1.001}, "r2SCAN": {"vacuum_step_hafnia_less_silica_eV": 0.053, "slab_gap_eV": 3.918, "highest_filled_state_shares": {"Si": 0.05, "O": 0.93, "Hf": 0.0, "La": 0.0, "Ba": 0.02}, "lowest_empty_state_shares": {"Si": 0.3, "O": 0.65, "Hf": 0.0, "La": 0.04, "Ba": 0.01}, "threshold_shift_V": -2.028, "largest_force_left_eV_per_angstrom": 0.065, "dopants": {"Ba": {"effective_coordination_number": 6.12, "oxygen_bond_angstrom": 2.73, "share_of_its_oxygens_on_Si": 0.59, "share_of_its_oxygens_on_Hf": 0.52}, "La": {"effective_coordination_number": 4.65, "oxygen_bond_angstrom": 2.381, "share_of_its_oxygens_on_Si": 0.8, "share_of_its_oxygens_on_Hf": 0.2}}, "Si_O_Si_bridges": 41, "oxygens_on_one_Si": 14, "O_O_bonds": 0}, "structure_from_the_learned_potentials": {"cell_angstrom": [10.5, 10.5, 30.0], "elements": "Si Si O O O Si O Si Si O O Si O O Si O O O O O O Si O O Si Si Si Si O O O Si O O O O Si O Si O O O O O Si O O O Si O O Si O Si O O Si O O O Si O Si O O O O O Si O Si O O O O Hf O Hf O Hf O O Hf O Hf Hf O O Hf O O O Hf O Hf O Hf O O O Hf O Hf O Hf Hf O Hf O O O O O O O O O O O O Hf O O O O Hf Hf O O Hf O O O Hf Hf Hf O Hf O O Hf O O O La O Ba Ba Ba O La O Ba O O Ba Ba O O O O", "tags": "01101100010001111011011010111101100111011111110010010011101000001100010021211111222212222112121221111122111221211121212122121212122221222111221111111111111111111", "positions_angstrom": [[5.265, 9.789, 6.436], [7.573, 5.758, 9.455], [9.359, 4.72, 14.892], [4.364, 3.748, 6.841], [8.568, 5.088, 10.497], [3.517, 4.674, 14.431], [2.082, 4.79, 7.492], [4.171, 7.804, 8.45], [0.012, 1.104, 7.163], [2.715, 5.791, 11.365], [4.382, 6.175, 8.169], [0.307, 8.926, 6.172], [2.952, 1.602, 7.646], [8.04, 2.896, 13.354], [5.764, 10.15, 15.065], [1.085, 7.426, 12.546], [6.634, 2.925, 11.114], [5.263, 8.869, 7.814], [0.436, 4.822, 11.686], [4.39, 0.513, 15.185], [6.665, 4.502, 8.962], [0.439, 0.802, 13.894], [1.782, 2.935, 9.389], [0.81, 10.486, 6.275], [6.918, 10.116, 12.148], [8.231, 9.89, 6.409], [8.334, 7.575, 11.322], [4.523, 8.448, 11.438], [4.95, 6.939, 11.969], [7.857, 0.795, 11.587], [0.596, 0.721, 8.661], [8.032, 2.393, 11.797], [3.346, 3.12, 14.837], [3.448, 6.298, 5.8], [4.139, 8.991, 5.51], [9.931, 10.314, 14.642], [1.453, 5.879, 12.407], [9.39, 2.792, 10.989], [2.056, 1.378, 8.979], [7.882, 8.844, 12.256], [6.261, 0.131, 13.523], [5.521, 8.573, 15.126], [7.05, 7.008, 10.391], [4.428, 4.564, 13.028], [9.933, 4.275, 10.557], [8.93, 6.643, 12.411], [1.498, 8.148, 5.381], [10.365, 4.466, 8.968], [9.231, 3.16, 14.579], [6.758, 9.815, 5.75], [2.825, 8.132, 7.591], [5.803, 3.498, 9.858], [8.307, 6.558, 8.261], [2.994, 7.885, 5.984], [3.85, 8.134, 9.972], [2.688, 0.513, 10.146], [4.25, 5.472, 11.694], [8.932, 0.849, 6.8], [5.695, 9.565, 11.212], [9.318, 9.075, 5.482], [3.603, 5.219, 7.061], [0.397, 2.699, 7.053], [4.455, 2.186, 7.448], [5.073, 0.924, 6.611], [4.663, 4.443, 10.503], [9.352, 8.18, 10.056], [5.297, 2.321, 8.847], [10.45, 8.149, 7.59], [1.056, 3.74, 8.161], [0.007, 2.389, 13.913], [9.045, 8.014, 8.419], [8.076, 9.159, 7.842], [1.932, 5.479, 24.56], [7.388, 9.23, 18.766], [8.927, 5.479, 24.556], [2.883, 1.511, 16.343], [9.006, 8.129, 16.651], [3.714, 5.76, 20.554], [2.413, 7.531, 17.043], [10.492, 0.194, 20.423], [8.92, 2.669, 24.616], [1.926, 0.228, 24.566], [0.178, 1.52, 24.194], [0.182, 0.267, 22.61], [9.011, 3.132, 19.343], [8.934, 9.358, 23.096], [8.932, 0.23, 24.567], [0.178, 2.993, 22.808], [3.679, 6.768, 24.192], [2.11, 10.379, 17.202], [5.42, 6.67, 20.142], [5.429, 7.918, 24.619], [7.112, 5.568, 20.277], [5.425, 0.228, 24.552], [1.842, 8.708, 18.461], [7.187, 0.261, 22.61], [1.93, 4.106, 23.088], [8.772, 4.115, 20.958], [7.475, 6.316, 18.406], [8.533, 1.212, 19.567], [8.815, 7.79, 18.595], [5.455, 9.438, 21.054], [8.925, 4.104, 23.09], [7.165, 5.515, 22.61], [0.345, 5.975, 20.391], [3.859, 0.032, 20.416], [1.848, 9.885, 20.78], [5.422, 4.108, 23.092], [1.932, 2.671, 24.617], [8.908, 6.684, 20.505], [1.929, 7.921, 24.618], [3.249, 1.926, 19.874], [1.87, 4.461, 20.951], [5.395, 4.219, 20.944], [7.184, 8.239, 22.807], [0.34, 2.093, 19.901], [5.424, 5.476, 24.57], [8.945, 9.546, 21.037], [3.667, 0.259, 22.605], [0.082, 4.482, 18.941], [5.43, 9.35, 23.089], [5.422, 2.669, 24.617], [0.26, 7.113, 18.685], [3.68, 8.235, 22.799], [1.897, 0.801, 14.62], [3.674, 1.519, 24.186], [5.101, 2.949, 19.226], [3.676, 2.983, 22.791], [10.411, 9.668, 18.72], [7.178, 6.768, 24.194], [0.182, 8.239, 22.797], [0.184, 5.516, 22.605], [7.172, 2.989, 22.797], [1.885, 3.23, 19.224], [0.182, 6.772, 24.188], [1.931, 9.357, 23.09], [3.684, 5.512, 22.608], [7.157, 10.348, 20.358], [3.605, 4.503, 18.96], [2.166, 7.002, 20.273], [7.175, 1.522, 24.188], [8.934, 7.918, 24.619], [7.059, 3.707, 18.907], [1.702, 2.885, 17.279], [9.043, 0.05, 16.716], [5.667, 1.198, 19.974], [6.172, 2.882, 15.637], [0.873, 5.44, 16.534], [3.462, 1.446, 12.582], [4.231, 5.575, 15.514], [1.268, 9.188, 10.976], [0.793, 0.316, 12.377], [7.949, 7.016, 14.596], [4.543, 2.282, 17.428], [6.843, 0.252, 16.083], [2.637, 8.646, 14.79], [5.165, 7.466, 17.532], [3.736, 9.21, 18.988], [2.049, 5.335, 13.875], [3.374, 9.155, 12.292], [8.752, 2.396, 15.943]]}, "structure_after_r2SCAN": {"cell_angstrom": [10.5, 10.5, 30.0], "elements": "Si Si O O O Si O Si Si O O Si O O Si O O O O O O Si O O Si Si Si Si O O O Si O O O O Si O Si O O O O O Si O O O Si O O Si O Si O O Si O O O Si O Si O O O O O Si O Si O O O O Hf O Hf O Hf O O Hf O Hf Hf O O Hf O O O Hf O Hf O Hf O O O Hf O Hf O Hf Hf O Hf O O O O O O O O O O O O Hf O O O O Hf Hf O O Hf O O O Hf Hf Hf O Hf O O Hf O O O La O Ba Ba Ba O La O Ba O O Ba Ba O O O O", "tags": "01101100010001111011011010111101100111011111110010010011101000001100010021211111222212222112121221111122111221211121212122121212122221222111221111111111111111111", "positions_angstrom": [[5.265, 9.789, 6.436], [7.558, 5.764, 9.451], [8.939, 4.466, 14.861], [4.364, 3.748, 6.841], [8.561, 5.105, 10.485], [3.405, 4.508, 14.325], [2.082, 4.79, 7.492], [4.171, 7.804, 8.45], [0.012, 1.104, 7.163], [2.596, 5.712, 11.265], [4.382, 6.175, 8.169], [0.307, 8.926, 6.172], [2.952, 1.602, 7.646], [7.795, 2.62, 13.347], [5.478, 9.964, 14.914], [0.974, 7.351, 12.405], [6.528, 2.985, 11.13], [5.263, 8.869, 7.814], [0.359, 4.69, 11.701], [4.055, 0.237, 14.998], [6.665, 4.502, 8.962], [0.193, 0.675, 13.682], [1.779, 2.93, 9.385], [0.81, 10.486, 6.275], [6.771, 10.043, 12.073], [8.231, 9.89, 6.409], [8.288, 7.555, 11.349], [4.409, 8.36, 11.428], [4.838, 6.843, 11.94], [7.621, 0.74, 11.418], [0.596, 0.721, 8.661], [7.876, 2.302, 11.752], [3.119, 2.974, 14.706], [3.448, 6.298, 5.8], [4.139, 8.991, 5.51], [9.705, 10.16, 14.417], [1.361, 5.81, 12.334], [9.238, 2.746, 10.963], [2.056, 1.378, 8.979], [7.792, 8.83, 12.226], [6.042, 0.044, 13.416], [5.277, 8.379, 14.906], [7.016, 6.996, 10.384], [4.276, 4.414, 12.894], [9.862, 4.204, 10.542], [8.814, 6.606, 12.46], [1.498, 8.148, 5.381], [10.365, 4.466, 8.968], [8.93, 2.897, 14.59], [6.758, 9.815, 5.75], [2.825, 8.132, 7.591], [5.76, 3.522, 9.835], [8.307, 6.558, 8.261], [2.994, 7.885, 5.984], [3.758, 8.07, 9.952], [2.695, 0.481, 10.109], [4.124, 5.392, 11.612], [8.932, 0.849, 6.8], [5.587, 9.438, 11.132], [9.318, 9.075, 5.482], [3.603, 5.219, 7.061], [0.397, 2.699, 7.053], [4.455, 2.186, 7.448], [5.073, 0.924, 6.611], [4.572, 4.457, 10.372], [9.326, 8.154, 10.06], [5.297, 2.321, 8.847], [10.45, 8.149, 7.59], [1.056, 3.74, 8.161], [-0.247, 2.248, 13.893], [9.045, 8.014, 8.419], [8.076, 9.159, 7.842], [1.352, 4.966, 24.279], [6.804, 8.744, 18.526], [8.347, 4.966, 24.276], [2.499, 1.179, 16.157], [8.481, 7.755, 16.411], [3.178, 5.3, 20.287], [1.934, 7.16, 16.797], [9.905, -0.254, 20.16], [8.34, 2.157, 24.335], [1.346, -0.284, 24.285], [-0.402, 1.008, 23.913], [-0.398, -0.246, 22.33], [8.47, 2.658, 18.997], [8.354, 8.845, 22.816], [8.352, -0.283, 24.287], [-0.402, 2.48, 22.527], [3.099, 6.256, 23.912], [1.643, 10.02, 16.927], [4.894, 6.186, 19.869], [4.849, 7.406, 24.339], [6.586, 5.086, 19.983], [4.845, -0.284, 24.272], [1.315, 8.308, 18.217], [6.607, -0.251, 22.329], [1.35, 3.594, 22.808], [8.195, 3.598, 20.644], [6.974, 5.859, 18.112], [7.971, 0.759, 19.355], [8.282, 7.363, 18.349], [4.883, 8.95, 20.778], [8.345, 3.591, 22.81], [6.585, 5.002, 22.329], [-0.201, 5.512, 20.138], [3.293, -0.414, 20.18], [1.266, 9.417, 20.483], [4.842, 3.596, 22.812], [1.352, 2.158, 24.336], [8.353, 6.198, 20.235], [1.349, 7.408, 24.337], [2.682, 1.462, 19.59], [1.306, 3.985, 20.687], [4.846, 3.753, 20.687], [6.604, 7.726, 22.527], [-0.219, 1.612, 19.537], [4.844, 4.964, 24.29], [8.381, 9.038, 20.74], [3.087, -0.253, 22.324], [-0.453, 4.05, 18.678], [4.85, 8.837, 22.808], [4.842, 2.156, 24.336], [-0.258, 6.713, 18.46], [3.1, 7.722, 22.519], [1.672, 0.614, 14.345], [3.094, 1.007, 23.905], [4.548, 2.486, 19.042], [3.096, 2.47, 22.511], [9.883, 9.257, 18.436], [6.598, 6.255, 23.913], [-0.398, 7.726, 22.517], [-0.396, 5.003, 22.324], [6.592, 2.476, 22.517], [1.328, 2.79, 18.963], [-0.398, 6.26, 23.907], [1.351, 8.844, 22.81], [3.104, 4.999, 22.328], [6.584, 9.877, 20.106], [3.056, 4.035, 18.715], [1.633, 6.53, 20.034], [6.595, 1.01, 23.908], [8.354, 7.406, 24.339], [6.493, 3.242, 18.591], [1.261, 2.523, 17.001], [8.709, -0.345, 16.446], [5.093, 0.735, 19.782], [5.896, 2.752, 15.723], [0.467, 5.084, 16.33], [3.433, 1.336, 12.561], [4.293, 5.297, 15.375], [1.198, 9.152, 10.859], [0.491, 0.284, 12.131], [7.334, 6.557, 14.454], [4.123, 1.869, 17.214], [6.5, 0.079, 15.98], [2.299, 8.45, 14.643], [4.745, 7.19, 17.338], [3.195, 8.791, 18.734], [1.986, 5.313, 13.811], [3.247, 9.072, 12.247], [8.513, 2.14, 15.982]]}, "run_times": ["melt and quench of 2 cells with the learned potential PET-MAD, 64 runs (161 atoms): 2,527 to 5,559 s each on 4 vCPUs (AMD EPYC, Intel Xeon).", "r²SCAN relaxation, 128 runs (161 atoms): 138 to 1,475 s each on 16 vCPUs (AMD EPYC, Intel Xeon).", "HSE06 single point, 4 runs (161 atoms): 414 to 770 s each on 16 vCPUs (AMD EPYC, Intel Xeon)."]}